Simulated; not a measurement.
{"formula": "TlPu2O6", "space_group": "P312", "property": "relaxed structure and formation energy", "method": {"name": "r²SCAN+U (U = 1 eV on Pu)", "program": "dft", "known_error": "On 18 oxides and halides of Np and Pu in our tests, each left out of the fit of its elements' energies, it missed measured formation enthalpies by 0.04 eV per atom on average, but, partly against estimated enthalpies, it put some halides 0.05 to 0.27 too low."}, "notes": ["DFT took every step of the relaxation. No distortion of lower symmetry was looked for, except any that an order of spins or orbitals brings, so the crystal may be unstable against one.", "The values with spin–orbit coupling rest on a further run, with no atom moved and the spins started along c. All the others leave it out.", "The hull is built from a list of measured and predicted phases of these elements, in the same method. Most of those were relaxed by a learned potential and then loosely by DFT, which in a few left the potential's cell as it was.", "The energies of the metals with a U, and of O₂, F₂ and Cl₂, each have a shift that is fitted to measured formation enthalpies.", "The density takes Pu's mass number as 244.", "A label such as Pu1 counts that element's sites, in the structure's order.", "The formation energy is relative to hcp Tl, Pu's fitted energy and O₂'s fitted energy.", "Our list of phases has no other structure of this formula, so none was compared.", "The moments on plutonium are the spins alone, without the orbital moment, which opposes the spin and is usually as large or larger. The real moments on plutonium, and their order, may be quite different, or they may vanish.", "Plutonium has no stable isotope, so this crystal is radioactive.", "Its gap is called direct or indirect in the zone of the magnetic cell, which is twice as large as the crystal's primitive cell and folds its bands.", "The formation energy isn't corrected for spin–orbit coupling.", "In our tests on NpO₂ and PuO₂, the gap in r²SCAN+U was 0.9 to 1.4 eV too narrow (against the measured gaps in McCleskey et al., J. Appl. Phys. 113, 013515, 2013).", "With spin–orbit coupling a gap in r²SCAN+U is usually too narrow, so it needn't be nearer the real one than the gap without.", "r²SCAN+U can choose the wrong magnetic order, or give one to a crystal that really has none.", "With a U, an order of the f orbitals can distort a crystal far more than it really does."], "caution": "Some of these results are doubtful; see the notes after them.", "structure": {"cell": {"a": 5.849, "c": 4.488}, "sites": [["Tl", "1a", 0, 0, 0], ["Pu", "1d", "1/3", "2/3", 0.5], ["Pu", "1f", "2/3", "1/3", 0.5], ["O", "6l", 0.0092, 0.349, 0.2668]], "relaxed_in": "r²SCAN+U (U = 1 eV on Pu)", "before_relaxation": {"source": "a calculated one from the Open Quantum Materials Database", "space_group": "P-31m", "cell": {"a": 5.862, "c": 4.54}, "sites": [["Tl", "1a", 0, 0, 0], ["Pu", "2d", "1/3", "2/3", 0.5], ["O", "6k", 0.3408, 0, 0.2617]]}}, "values": {"formation_energy_eV_per_atom": -2.403, "energy_above_hull_meV_per_atom": 247, "band_gap_eV": 1.09, "gap_is_direct": false, "least_direct_gap_eV": 1.2, "density_g_per_cm3": 9.85, "volume_Å3_per_atom": 14.77, "magnetic_order": "antiferromagnetic", "kind_of_order_is_decided_in_this_method": true, "net_moment_μB_per_formula_unit": 0.0, "band_gap_with_spin_orbit_eV": 0.96, "dimensions_of_bonding": 3, "is_polar": false, "nearest_neighbours_Å": {"Pu–O": 2.15, "Tl–O": 2.34}, "neighbours": {"Tl": "6 O at 2.34 Å [TlO₆ octahedron, angles 82 to 96°]", "Pu1": "6 O at 2.15 Å [PuO₆ octahedron, angles 80 to 98°]", "Pu2": "6 O at 2.22 Å [PuO₆ octahedron, angles 77 to 100°]", "O": "2 Pu at 2.15 and 2.22 Å and 1 Tl at 2.34 Å"}, "shortest_distances_of_other_pairs_Å": {"Pu–Pu": 3.38}, "lowest_mixture_of_other_formulas": [{"formula": "PuO2", "space_group": "Fm-3m", "share_of_atoms": 0.667, "formation_energy_eV_per_atom": -3.613, "structure_is_from": "the Materials Project"}, {"formula": "Tl2O3", "space_group": "Ia-3", "share_of_atoms": 0.278, "formation_energy_eV_per_atom": -0.872, "structure_is_from": "the Materials Project"}, {"formula": "O2", "share_of_atoms": 0.056}], "energy_above_that_mixture_meV_per_atom": 247}, "notes_on_the_results": {"notes": ["The crystal's structure is within 0.1 Å of space group P-31m.", "The crystal's relaxation began in space group P-31m with 9 atoms in the primitive cell, and didn't keep that symmetry.", "Through its 6 O, Tl shares corners with 12 Pu. Through its 6 O, each Pu shares edges with 3 Pu, and corners with 6 Tl.", "Started from a learned potential's guess instead, DFT relaxes the crystal into another form, which isn't clearly lower.", "Occupations of the f shells' natural orbitals, out of 1 for each spin, with U = 1 eV on Pu: Pu1, majority 0.98 × 3, 0.36 × 2, 0.32, 0.02 and minority 0.22, 0.16 × 2, 0.07, 0.06 × 2, 0.01; Pu2, majority 0.99, 0.97, 0.96 × 2, 0.23, 0.11 × 2 and minority 0.16, 0.09 × 2, 0.05 × 3, 0.01. These 5f orbitals are found without spin–orbit coupling, which would mix them, so the real states are combinations of them.", "The electrons with a U may settle in several states, and this is the lowest that a search found in this cell. The orbitals with a U have less symmetry than the starting structure, and the atoms were free to follow."]}, "run_times": {"relaxation_and_ground_state": ["The learned potential PET-OMat, first guess at the structure, which DFT may not use (9 atoms): 8 s on 4 vCPUs (AMD EPYC).", "r²SCAN+U single point, 39 runs: from 15 s (9 atoms, 32 k-points, spin-polarised, light settings) to 7.8 min (9 atoms, 60 k-points, spin-polarised) on 4 vCPUs, summing to 61 min.", "r²SCAN+U single point, 12 runs (spin-polarised): from 20 s (18 atoms, 48 k-points, light settings) to 76 s (36 atoms, 24 k-points, light settings) on 16 vCPUs, summing to 9.4 min.", "r²SCAN+U search for the lowest filling of the orbitals, 6 runs (spin-polarised, light settings): from 17 s to 6.1 min (both of those: 9 atoms, 3×3×3 k-mesh) on 4 vCPUs, summing to 15 min.", "r²SCAN+U relaxation, 9 runs (spin-polarised): from 42 s (9 atoms, 324 k-points, 2 steps) to 6.1 min (9 atoms, 5×5×5 k-mesh, 21 steps) on 16 vCPUs (Intel Xeon), summing to 23 min.", "r²SCAN+U relaxation, 2 runs (9 atoms, 80 k-points, spin-polarised): 23 s (2 steps) and 2.0 min (5 steps) on 4 vCPUs.", "r²SCAN+U single point with band energies, 3 runs (18 atoms, 245 k-points, spin-polarised): from 25 s (bands at 36 k-points) to 65 s (bands at 45 k-points) on 16 vCPUs, summing to 2.5 min.", "r²SCAN+U single point with band energies (18 atoms, 24 k-points, bands at 11 k-points, spin-polarised): 38 s on 4 vCPUs (AMD EPYC).", "r²SCAN+U+SOC single point with band energies, 2 runs (18 atoms, 24 k-points): 86 s (bands at 11 k-points) and 8.0 min (with a search for the band edges over many further k-points) on 16 vCPUs (Intel Xeon).", "Together these used 17 vCPU-hours."]}}